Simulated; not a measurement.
{"material": "Ga(010) on TaN(11−20) (ε-TaN structure)", "family": "metal films on conducting carbides and nitrides", "design": {"metal": "Ga(010)", "substrate": "epsilon-TaN(11-20)"}, "interface": "Ga(010) on TaN(11−20) (ε-TaN structure)", "metal_structure": "α-gallium", "model": "A clean film on a clean face, at 0 K. It is strained to a common cell with at least six of its atoms to a layer, and never to a smaller one or a multiple of that, even where the two lattices match, so it usually meets the face at many different sites. The work of adhesion is the work to part them, or twice the metal's surface energy if that is less. The contact angle follows from it by the Young–Dupré equation.", "method": "r²SCAN+rVV10 with PAW at 450 eV, in the DFT code. The learned potential PET-MAD searched for the face's reconstruction and the film's placing, and DFT relaxed the lowest that it found, with the ceramic's lower half held and the film's outer layers rigid. There is no dipole correction. Each material's crystal and surface energy, and an insulator's band edges, were calculated once beforehand, and aren't among this design's timed runs.", "check_against_measurements": {"summary": "The work of adhesion was compared with published wetting, mostly read at second hand (Samsonov 1980, Xiao 1996, Nicholas 1998, Frage 2002, and others). Nearly all is of liquid drops, whose works were divided by 0.78, the median ratio of the liquids' measured tensions to the calculated surface energies. Only six pairs on these crystals were scored, too few for a verdict. Changes between Ag, Cu, Co and Ni on TiN were 0.89 J/m² off, against 1.68 for predicting none. The one change of substrate was 2.7 J/m² off, against a single doubtful angle for Co on ZrN, so the least change is supported only for a change of metal. On TiN and TiC, Ag, Cu, Co and Sn came out 0.5 to 1.2 J/m² too high. Pairs that reacted in the laboratory or were disputed were left out, though some are allowed here, such as Co on TiC. The angle was not scored, and the height is unchecked. Those six are all on the rock salt structure. Two that were found later, Cu on Mo₂C and Ag on Ti₂SnC, were missed by 0.1 and 0.2 J/m². The second was calculated to wet fully, so its value is just twice silver's surface energy. The other structures are unchecked, as are films of Sb, Bi and compounds.", "properties": {"work of adhesion": {"bar": "missed, with an error in a change of 1.30 J/m² where at most 0.45 was allowed, on 4 independent changes where 8 were needed", "least_change_taken_as_resolved": "1.5 J/m²"}}}, "caution": "Some of these results are doubtful; see the notes after them.", "work_of_adhesion_J_per_m2": 1.28, "work_to_part_J_per_m2": 1.28, "work_to_part_before_sides_relax_J_per_m2": 1.65, "work_to_part_by_PET_MAD_J_per_m2": 1.1, "given_back_as_sides_relax_J_per_m2": {"film": 0.21, "ceramic": 0.16}, "contact_angle_degrees": 92, "metal_surface_energy_J_per_m2": 1.32, "ceramic_surface_energy_mean_of_both_faces_J_per_m2": 2.79, "first_layer_above_highest_ceramic_atom_angstrom": 1.9, "first_layer_to_nearest_ceramic_atom": {"Ga–Ta": {"least_angstrom": 2.8, "mean_angstrom": 2.94, "film_atoms": 8, "film_atoms_near_the_least": 8, "near_means_within_angstrom": 0.35}, "Ga–N": {"least_angstrom": 2.03, "mean_angstrom": 2.23, "film_atoms": 8, "film_atoms_near_the_least": 6, "near_means_within_angstrom": 0.35}}, "in_the_top_angstrom_of_a_cell_of_the_bare_face": "3 N and 3 Ta", "area_angstrom2": 78.3, "film_principal_strains": [0.0007, -0.0234], "angle_as_laid_between_film_shortest_in_plane_bond_and_face_shortest_repeat_degrees": 34.2, "k_mesh": [3, 3, 1], "crystals": ["TaN is indexed in P-62m, with a = 5.189 Å, c = 2.904 Å, as DFT relaxed it. It started from the Crystallography Open Database's entry 2106407, which PET-MAD relaxed first.", "Ga is indexed in Cmce, with a = 4.461 Å, b = 7.564 Å, c = 4.491 Å, as DFT relaxed it."], "structure_relaxed_by_PET_MAD": {"cell_angstrom": [[0.0, 8.713, 0.0], [-8.988, 0.0, 0.0], [0.0, 0.0, 31.223]], "elements": ["Ta", "Ta", "Ta", "Ta", "Ta", "Ta", "Ta", "Ta", "Ta", "N", "N", "N", "N", "N", "N", "N", "N", "N", "Ta", "Ta", "Ta", "Ta", "Ta", "Ta", "Ta", "Ta", "Ta", "N", "N", "N", "N", "N", "N", "N", "N", "N", "Ta", "Ta", "Ta", "Ta", "Ta", "Ta", "Ta", "Ta", "Ta", "N", "N", "N", "N", "N", "N", "N", "N", "N", "Ta", "Ta", "Ta", "Ta", "Ta", "Ta", "Ta", "Ta", "Ta", "N", "N", "N", "N", "N", "N", "N", "N", "N", "Ga", "Ga", "Ga", "Ga", "Ga", "Ga", "Ga", "Ga", "Ga", "Ga", "Ga", "Ga", "Ga", "Ga", "Ga", "Ga", "Ga", "Ga", "Ga", "Ga", "Ga", "Ga", "Ga", "Ga", "Ga", "Ga", "Ga", "Ga", "Ga", "Ga", "Ga", "Ga", "Ga", "Ga", "Ga", "Ga", "Ga", "Ga", "Ga", "Ga", "Ga", "Ga", "Ga", "Ga", "Ga", "Ga", "Ga", "Ga"], "positions_angstrom": [[-2.825, 1.452, 6.363], [-2.825, 4.356, 6.363], [-2.825, 7.26, 6.363], [-0.002, 0.0, 6.491], [-0.002, 2.905, 6.491], [-0.002, 5.809, 6.491], [-6.167, 1.452, 6.363], [-6.167, 4.356, 6.363], [-6.167, 7.26, 6.363], [-4.496, 8.713, 6.464], [-4.496, 2.904, 6.464], [-4.496, 5.808, 6.464], [-7.264, 8.712, 5.5], [-7.264, 2.904, 5.5], [-7.264, 5.808, 5.5], [-1.728, 0.0, 5.5], [-1.728, 2.904, 5.5], [-1.728, 5.809, 5.5], [-7.449, 1.452, 8.846], [-7.449, 4.356, 8.846], [-7.449, 7.26, 8.846], [-4.494, 8.713, 8.682], [-4.494, 2.904, 8.682], [-4.494, 5.808, 8.682], [-1.54, 1.452, 8.845], [-1.54, 4.356, 8.845], [-1.54, 7.26, 8.845], [-0.0, 8.712, 9.249], [-0.0, 2.904, 9.249], [-0.0, 5.808, 9.249], [-2.729, 0.0, 9.819], [-2.729, 2.904, 9.819], [-2.729, 5.808, 9.819], [-6.259, 0.0, 9.819], [-6.259, 2.904, 9.819], [-6.259, 5.808, 9.819], [-2.991, 1.45, 11.397], [-2.999, 4.358, 11.387], [-2.986, 7.263, 11.407], [-0.025, 0.0, 11.337], [0.009, 2.905, 11.337], [-0.003, 5.809, 11.341], [-6.006, 1.456, 11.394], [-6.012, 4.358, 11.41], [-6.002, 7.261, 11.39], [-4.492, -0.002, 12.22], [-4.503, 2.904, 12.223], [-4.499, 5.808, 12.235], [-7.28, 0.006, 12.337], [-7.259, 2.913, 12.394], [-7.26, 5.804, 12.375], [-1.737, -0.005, 12.404], [-1.724, 2.896, 12.338], [-1.736, 5.818, 12.362], [-7.435, 1.442, 13.932], [-7.492, 4.372, 14.01], [-7.448, 7.275, 13.91], [-4.499, 1.451, 13.958], [-4.485, 4.348, 13.976], [-4.509, 7.274, 13.968], [-1.557, 1.472, 13.949], [-1.549, 4.353, 13.894], [-1.518, 7.24, 14.002], [0.057, 0.024, 14.639], [-0.054, 2.881, 14.602], [-0.015, 5.813, 14.572], [-3.057, 0.017, 14.759], [-3.014, 2.92, 14.632], [-3.035, 5.759, 14.692], [-5.988, -0.004, 14.628], [-5.949, 2.864, 14.757], [-5.956, 5.875, 14.734], [-3.534, 4.742, 16.591], [-8.082, 4.666, 16.695], [-3.805, 0.204, 16.605], [-8.505, 0.201, 16.645], [-5.308, 2.49, 16.625], [-9.69, 2.52, 16.595], [-5.49, 6.577, 16.636], [-9.94, 6.713, 16.663], [-1.401, 4.568, 18.088], [-5.955, 4.511, 18.182], [-1.653, 0.316, 18.152], [-6.034, 0.162, 18.082], [-3.081, 2.524, 18.106], [-7.532, 2.328, 18.11], [-3.14, 6.812, 18.156], [-7.667, 6.84, 18.095], [-3.81, 2.42, 20.516], [-8.304, 2.42, 20.516], [-3.81, 6.776, 20.516], [-8.304, 6.776, 20.516], [-5.293, 4.598, 20.516], [-9.786, 4.598, 20.516], [-5.293, 0.242, 20.516], [-9.786, 0.242, 20.516], [-1.563, 2.42, 21.941], [-6.057, 2.42, 21.941], [-1.563, 6.776, 21.941], [-6.057, 6.776, 21.941], [-3.046, 4.598, 21.941], [-7.54, 4.598, 21.941], [-3.046, 0.242, 21.941], [-7.54, 0.242, 21.941], [-3.81, 4.598, 24.298], [-8.304, 4.598, 24.298], [-3.81, 0.242, 24.298], [-8.304, 0.242, 24.298], [-5.293, 2.42, 24.298], [-9.786, 2.42, 24.298], [-5.293, 6.776, 24.298], [-9.786, 6.776, 24.298], [-1.563, 4.598, 25.723], [-6.057, 4.598, 25.723], [-1.563, 0.242, 25.723], [-6.057, 0.242, 25.723], [-3.046, 2.42, 25.723], [-7.54, 2.42, 25.723], [-3.046, 6.776, 25.723], [-7.54, 6.776, 25.723]]}, "structure_relaxed_by_DFT": {"cell_angstrom": [[0.0, 8.713, 0.0], [-8.988, 0.0, 0.0], [0.0, 0.0, 31.223]], "elements": ["Ta", "Ta", "Ta", "Ta", "Ta", "Ta", "Ta", "Ta", "Ta", "N", "N", "N", "N", "N", "N", "N", "N", "N", "Ta", "Ta", "Ta", "Ta", "Ta", "Ta", "Ta", "Ta", "Ta", "N", "N", "N", "N", "N", "N", "N", "N", "N", "Ta", "Ta", "Ta", "Ta", "Ta", "Ta", "Ta", "Ta", "Ta", "N", "N", "N", "N", "N", "N", "N", "N", "N", "Ta", "Ta", "Ta", "Ta", "Ta", "Ta", "Ta", "Ta", "Ta", "N", "N", "N", "N", "N", "N", "N", "N", "N", "Ga", "Ga", "Ga", "Ga", "Ga", "Ga", "Ga", "Ga", "Ga", "Ga", "Ga", "Ga", "Ga", "Ga", "Ga", "Ga", "Ga", "Ga", "Ga", "Ga", "Ga", "Ga", "Ga", "Ga", "Ga", "Ga", "Ga", "Ga", "Ga", "Ga", "Ga", "Ga", "Ga", "Ga", "Ga", "Ga", "Ga", "Ga", "Ga", "Ga", "Ga", "Ga", "Ga", "Ga", "Ga", "Ga", "Ga", "Ga"], "positions_angstrom": [[-2.825, 1.452, 6.363], [-2.825, 4.356, 6.363], [-2.825, 7.26, 6.363], [-0.002, 0.0, 6.491], [-0.002, 2.905, 6.491], [-0.002, 5.809, 6.491], [-6.167, 1.452, 6.363], [-6.167, 4.356, 6.363], [-6.167, 7.26, 6.363], [-4.496, 8.713, 6.464], [-4.496, 2.904, 6.464], [-4.496, 5.808, 6.464], [-7.264, 8.712, 5.5], [-7.264, 2.904, 5.5], [-7.264, 5.808, 5.5], [-1.728, 0.0, 5.5], [-1.728, 2.904, 5.5], [-1.728, 5.809, 5.5], [-7.449, 1.452, 8.846], [-7.449, 4.356, 8.846], [-7.449, 7.26, 8.846], [-4.494, 8.713, 8.682], [-4.494, 2.904, 8.682], [-4.494, 5.808, 8.682], [-1.54, 1.452, 8.845], [-1.54, 4.356, 8.845], [-1.54, 7.26, 8.845], [-0.0, 8.712, 9.249], [-0.0, 2.904, 9.249], [-0.0, 5.808, 9.249], [-2.729, 0.0, 9.819], [-2.729, 2.904, 9.819], [-2.729, 5.808, 9.819], [-6.259, 0.0, 9.819], [-6.259, 2.904, 9.819], [-6.259, 5.808, 9.819], [-2.999, 1.449, 11.395], [-3.008, 4.357, 11.391], [-2.996, 7.262, 11.407], [-0.012, 0.001, 11.326], [0.012, 2.905, 11.327], [0.003, 5.809, 11.333], [-5.992, 1.456, 11.396], [-5.998, 4.357, 11.416], [-5.985, 7.26, 11.394], [-4.487, -0.001, 12.205], [-4.505, 2.906, 12.208], [-4.498, 5.809, 12.218], [-7.263, 0.005, 12.328], [-7.249, 2.912, 12.382], [-7.247, 5.809, 12.365], [-1.742, -0.004, 12.378], [-1.729, 2.901, 12.326], [-1.74, 5.81, 12.346], [-7.431, 1.438, 13.916], [-7.48, 4.374, 13.995], [-7.434, 7.28, 13.897], [-4.495, 1.453, 13.936], [-4.487, 4.348, 13.959], [-4.497, 7.273, 13.946], [-1.557, 1.469, 13.921], [-1.558, 4.347, 13.886], [-1.525, 7.241, 13.97], [0.046, 0.016, 14.56], [-0.049, 2.882, 14.554], [-0.015, 5.822, 14.504], [-3.034, 0.019, 14.716], [-2.999, 2.91, 14.579], [-3.011, 5.757, 14.653], [-5.992, 0.002, 14.577], [-5.962, 2.87, 14.721], [-5.971, 5.88, 14.694], [-3.567, 4.752, 16.611], [-8.056, 4.675, 16.717], [-3.786, 0.208, 16.589], [-8.514, 0.19, 16.593], [-5.291, 2.519, 16.606], [-9.598, 2.551, 16.572], [-5.454, 6.625, 16.616], [-9.872, 6.677, 16.668], [-1.435, 4.552, 18.08], [-5.949, 4.56, 18.18], [-1.646, 0.324, 18.135], [-6.013, 0.215, 18.074], [-3.052, 2.489, 18.086], [-7.472, 2.349, 18.12], [-3.074, 6.821, 18.153], [-7.594, 6.868, 18.092], [-3.797, 2.426, 20.513], [-8.29, 2.426, 20.513], [-3.797, 6.782, 20.513], [-8.29, 6.782, 20.513], [-5.279, 4.604, 20.513], [-9.773, 4.604, 20.513], [-5.279, 0.248, 20.513], [-9.773, 0.248, 20.513], [-1.55, 2.426, 21.938], [-6.044, 2.426, 21.938], [-1.55, 6.782, 21.938], [-6.044, 6.782, 21.938], [-3.032, 4.604, 21.938], [-7.526, 4.604, 21.938], [-3.032, 0.248, 21.938], [-7.526, 0.248, 21.938], [-3.797, 4.604, 24.295], [-8.29, 4.604, 24.295], [-3.797, 0.248, 24.295], [-8.29, 0.248, 24.295], [-5.279, 2.426, 24.295], [-9.773, 2.426, 24.295], [-5.279, 6.782, 24.295], [-9.773, 6.782, 24.295], [-1.55, 4.604, 25.719], [-6.044, 4.604, 25.719], [-1.55, 0.248, 25.719], [-6.044, 0.248, 25.719], [-3.032, 2.426, 25.719], [-7.526, 2.426, 25.719], [-3.032, 6.782, 25.719], [-7.526, 6.782, 25.719]]}, "notes_on_the_results": {"warnings": ["Ga(010) is a costly face of α-Ga (1.32 J/m², against 0.75 for (100) by the same method), so it overstates how strongly gallium can hold."]}, "run_times": ["search of a film's placings with PET-MAD (120 atoms): 68 s on 16 vCPUs (AMD EPYC).", "r²SCAN+rVV10 relaxation of a slab, 5 runs (48 to 120 atoms): 49 to 790 s each on 16 vCPUs (AMD EPYC, Intel Xeon)."]}